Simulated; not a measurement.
{"formula": "BaCd2Ge2", "space_group": "I4/mmm", "property": "plasma frequency and Fermi velocity", "method": {"name": "r²SCAN", "program": "The DFT code and BoltzTraP2 26.3.1", "known_error": "In our tests on 28 metals, its plasma frequencies missed the measured ones by 13% in the median and were mostly too high, most of all in the magnets Fe and FeSn, at 1.7 and 2.6 times the measured."}, "notes": ["BoltzTraP2 interpolated the bands from 2616 irreducible k-points. The sums over the Fermi surface are at 300 K, without spin–orbit coupling. The plasma frequency is Drude's, unscreened. All electrons are taken to have one mean free path λ, which isn't calculated. Correlations that make electrons heavier are left out."], "values": {"plasma_frequency_eV": 3.12, "rms_fermi_velocity_1e5_m_per_s": 7.19, "resistivity_times_mean_free_path_1e-16_ohm_m2": 39.1, "lowest_plasma_frequency_eV": 2.76, "highest_plasma_frequency_eV": 3.29, "resistivity_times_mean_free_path_along_best_axis_1e-16_ohm_m2": 36.9, "resistivity_times_mean_free_path_along_worst_axis_1e-16_ohm_m2": 44.5}, "structure": {"cell": {"a": 4.741, "c": 11.179}, "sites": [["Ba", "2a", 0, 0, 0], ["Cd", "4d", 0, 0.5, 0.25], ["Ge", "4e", 0, 0, 0.386]], "relaxed_in": "r²SCAN", "starting_structure": "a measured one from the Crystallography Open Database"}, "ground_state": {"method": "r²SCAN", "program": "dft", "energy_above_hull_meV_per_atom": 0, "magnetic_order": "none"}, "notes_on_the_results": {"notes": ["The plasma frequency is 3.29 eV in the ab plane and 2.76 along c, with a root mean square of 3.12. On their own k-mesh, these sums have 0.18 states per eV and atom at the Fermi level.", "The resistivity times λ is 36.9 × 10⁻¹⁶ Ω m² in the ab plane and 44.5 along c, with a harmonic mean of 39.1."]}, "run_times": {"this_property": ["r²SCAN single point with band energies, 6 runs (5 atoms, 400 k-points): from 11 s (bands at 66 k-points) to 26 s (bands at 320 k-points) on 4 vCPUs (AMD EPYC), summing to 2.0 min.", "r²SCAN single point with band energies, 3 runs (5 atoms, 400 k-points): from 12 s (bands at 380 k-points) to 24 s (bands at 2,616 k-points) on 16 vCPUs (AMD EPYC), summing to 52 s.", "BoltzTraP2, band interpolation and Boltzmann transport, 5 runs (5 atoms, 4 bands): from 7 s (66 irreducible k-points) to 48 s (2,616 irreducible k-points) on 4 vCPUs (AMD EPYC), summing to 88 s.", "Together these used 28 vCPU-minutes."]}}